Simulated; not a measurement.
{"formula": "CsPbTa6Cl18", "space_group": "P-31c", "property": "magnetic ground state among collinear orders", "method": {"name": "r²SCAN", "program": "dft", "known_error": "On insulators without a U in our tests, it told rightly whether a magnet has a net moment or is an antiferromagnet in 124 of 135, missed measured ordered moments by 0.4 μB on average, and gave an order to 9 of 22 that really have none. Its competing phases and elements may have used any of our builds. Put on one zero, their energies agreed within 0.13 meV per atom in nine of ten, but about one magnetic run in fifty ended in another state."}, "notes": ["The moments are spins alone, and a site's is that within a sphere whose radius is about 0.4 of its atom's shortest bond.", "A label such as Cl1 counts that element's sites, in the structure's order.", "The values leave out spin–orbit coupling.", "Without spin–orbit coupling, the gap in r²SCAN of a compound of Pb, Bi or Po can be far wider than the real one, as it is in PbTe and Bi₂Te₃."], "caution": "Some of these results are doubtful; see the notes after them.", "structure": {"cell": {"a": 9.378, "c": 17.429}, "sites": [["Cs", "2c", "1/3", "2/3", 0.25], ["Pb", "2d", "2/3", "1/3", 0.25], ["Ta", "12i", 0.0281, 0.1923, 0.5684], ["Cl", "12i", 0.0322, 0.2252, 0.3398], ["Cl", "12i", 0.0576, 0.4305, 0.6554], ["Cl", "12i", 0.1591, 0.4172, 0]], "relaxed_in": "r²SCAN", "starting_structure": "a measured one from the Crystallography Open Database"}, "values": {"magnetic_order": "antiferromagnetic", "kind_of_order_is_decided_in_this_method": true, "net_moment_μB_per_formula_unit": 0.0, "site_moments_μB": {"Ta": [0.06, -0.06], "Cl1": [0.01, -0.01], "Cl3": [0.01, -0.01]}, "list_of_orders": [{"order": "the ground state's order (spins opposed in all of the Ta–Ta pairs at 6.46 Å and 2/3 at 6.51 Å)", "energy_meV_per_magnetic_atom": -2.4}, {"order": "spins opposed in all of the Ta–Ta pairs at 6.46 Å and none at 6.51 Å", "energy_meV_per_magnetic_atom": -2.4}, {"order": "spins opposed in half of the Ta–Ta pairs at 6.46 Å and 2/3 at 6.51 Å", "energy_meV_per_magnetic_atom": -1.3}, {"order": "spins opposed in half of the Ta–Ta pairs at 6.46 Å and none at 6.51 Å", "energy_meV_per_magnetic_atom": -1.3}, {"order": "parallel spins", "energy_meV_per_magnetic_atom": 0}]}, "ground_state": {"method": "r²SCAN", "program": "dft", "energy_above_hull_meV_per_atom": 0}, "notes_on_the_results": {"notes": ["By their coarse meshes of k-points, the list's energies can be several meV off.", "Spins are parallel out to 4.13 Å, and opposed in all of the Ta–Ta pairs at 6.46 Å and in 2/3 at 6.51 Å. Each spin is spread over several atoms or lies between them. The spin density's absolute value adds up to 1.05 μB per formula unit, and the moments within atomic spheres, without their signs, to 0.52. The state that counts as parallel spins has a net moment of 0.98 μB per formula unit.", "This is the lowest state found from 13 collinear starts. The list's distances and energies, per Ta, are from rougher runs with fewer k-points, on the structure relaxed from parallel spins. With the full k-points, and relaxed only where that promised a gain, this state lies 2.4 meV per Ta below parallel spins. Relaxing this order promised next to no gain, so its structure is the one to which the parallel start relaxed. The list leaves out the starts that lost their opposed spins, or that were compared only on other k-points, and some higher states.", "The ground state's band edges weren't searched for again with spin–orbit coupling, so its gap with that may be too wide."]}}